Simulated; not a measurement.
{"formula": "CuPtTe4", "space_group": "P2/m", "property": "electric field gradients and quadrupole couplings", "method": {"name": "r²SCAN+rVV10", "program": "dft", "known_error": "These runs use's own PAW data, which differ from the ground state's."}, "notes": ["The gradients are for atoms at rest. Vzz is the tensor's principal value of largest size. A coupling is the size of eQVzz/h, for the isotope's tabulated quadrupole moment Q (Stone, IAEA, INDC(NDS)-0833, 2021). A site's number counts its element's sites in the structure's order.", "Spin–orbit coupling is left out, which can move the gradients at and beside Pt and Te. In our tests it moved some heavy elements' by next to nothing, and Bi's in Bi₂Se₃ by over half.", "We haven't compared a gradient at Pt with measurement, so the known error doesn't cover it."], "caution": "Some of these results are doubtful; see the notes after them.", "values": {"sites": {"Cu": {"Vzz_1e21_V_per_m2": -0.79, "asymmetry": 0.6, "isotope": "63Cu", "quadrupole_coupling_size_MHz": 4.19, "highest_NQR_line_MHz": 2.22}, "Pt": {"Vzz_1e21_V_per_m2": 6.56, "asymmetry": 0.01, "Vzz_axis": "at 75° to its shortest bond (to Te)"}, "Te1": {"Vzz_1e21_V_per_m2": -18.8, "asymmetry": 0.4}, "Te2": {"Vzz_1e21_V_per_m2": 22.6, "asymmetry": 0.87}}}, "structure": {"cell": {"a": 6.419, "b": 4.026, "c": 6.884, "beta": 119.07}, "sites": [["Cu", "1a", 0, 0, 0], ["Pt", "1h", 0.5, 0.5, 0.5], ["Te", "2m", 0.4616, 0, 0.2275], ["Te", "2n", 0.0248, 0.5, 0.2828]], "relaxed_in": "r²SCAN+rVV10", "starting_structure": "a calculated one from the Alexandria database"}, "ground_state": {"method": "r²SCAN+rVV10", "program": "dft", "energy_above_hull_meV_per_atom": 76, "magnetic_order": "none"}, "notes_on_the_results": {"notes": ["By Löwdin's projections in the DFT code, Pt's d orbitals hold 8.90 electrons, and dxy + dx²−y² − (dxz + dyz)/2 − dz² is −0.04, with z along the axis of Vzz. These counts move charge from anions to cations, so they compare only between sites with like neighbours, and to about 0.03 electron. A positive imbalance makes Vzz more positive, but uneven p orbitals, which aren't counted, often outweigh it.", "The gradient at Pt is what is left of large parts that cancel.", "At Cu, Te1 and Te2, a coarser mesh of k-points may change the gradient by up to a quarter, or by 0.04 × 10²¹ V/m² where it is small.", "Where the asymmetry is near 1, Vzz's sign and axis say little."]}, "run_times": {"this_property": ["r²SCAN+rVV10 single point with electric field gradients (6 atoms, 2,640 k-points): 38 s on 16 vCPUs (Intel Xeon).", "r²SCAN+rVV10 single point with electric field gradients on a coarser k-mesh as a check (6 atoms, 1,248 k-points): 1.7 min on 4 vCPUs (Intel Xeon).", "r²SCAN+rVV10 single point (6 atoms, 560 k-points): 14 s on 16 vCPUs (Intel Xeon).", "Together these used 21 vCPU-minutes."]}}